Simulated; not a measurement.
{"property": "adsorption energy", "adsorbate": "O2", "adsorbate_name": "oxygen", "adsorbate_formula": "O2", "surface": "bare cubic TaN(100), distorted", "series": ["Adsorption of light diatomic gases on bare cubic TaN(100), distorted, changing the molecule", "Adsorption of oxidants on bare cubic TaN(100), distorted, changing the oxidant", "Adsorption of O2 on the bare (100) faces of cubic nitrides and carbides, changing the compound"], "definition": "The energy of the slab with one adsorbate, less those of the relaxed clean slab and the free adsorbate, so that a negative one means binding. It has no zero-point, thermal or spin–orbit term.", "method": "Plane-wave PAW DFT, with a dipole correction and Gaussian smearing of 0.2 eV, extrapolated to none. r²SCAN+rVV10 relaxed the slabs at a cutoff of 570 eV with a Γ-centred 3×3 mesh. rev-vdW-DF2, vdW-DF2 and RPBE each relaxed the lowest structure and its references again, with no search of its own (so a looser form may be lower in it) and with the slab scaled to its own lattice, at 510 eV (570 for vdW-DF2). The free adsorbate is in a box, at Γ with 0.01 eV of smearing. The DFT code's cutoffs are the middle of a smooth edge, and its single points have its search for lower electronic states. Its runs with the adsorbate are spin-polarised, with a free moment.", "slab": "The slab was cut from the bulk crystal, with 3 atomic layers. The lowest is held at the bulk's places. The best arrangements from annealing with the learned potential PET-MAD-S were at most 0.01 eV lower in DFT. Its cell has 48 Ta and 48 N, and one adsorbate on one side, which is 0.65 per nm².", "search": "The learned potential PET-MAD with D3 and another learned potential proposed poses from 208 starts and 24 further moves. DFT took a few steps in 8 trials, and went on to relax 2. The search was for the whole molecule, and didn't look for its reactions, whose products may lie much lower. Starts were put in contact, so a barrier may lie between the gas and a structure here.", "known_errors": "Against 5 measured energies of small molecules on RuO₂, IrO₂ and TiN, r²SCAN+rVV10 failed our check. It missed them by 0.47 eV on average (41% of their mean), mostly binding too strongly. The other methods' errors in the energies were 31% in rev-vdW-DF2, 17% in vdW-DF2 and 36% in RPBE. Against the RPA on its own structures, on Cu, Ru, Mo and TiN, r²SCAN+rVV10 bound molecules more strongly by 0.42 eV on average (44%, in 38 cases), and atoms and radicals by 0.45 eV (12%, in 17). rev-vdW-DF2 did so by 21% and 13%. In 70 random cases, two searches that were at least as thorough as this one differed by over 0.05 eV in five (by up to 1.2 eV, or about 50%), and in a sixth only one of them found a minimum with the molecule whole. So a lower structure is missed in a few per cent or more. In 25 cases, 1.3 to 2 times the area moved the energy by 0.02 eV on average (1%), and 0.19 at most. On ten metallic faces two more held layers moved CO's and O's energies by 0.06 eV on average (2%), and by 0.13 at most. ", "notes": ["Real cubic TaN has vacancies. This perfect, thin slab distorts, which lifts one top N in four and lowers the energy by about 0.17 eV for each top Ta. That pattern is this cell's, not a measured one, and an adsorbate can change it.", "Relaxed again without the adsorbate, the slab ended magnetic, and 0.05 eV below its first state in r²SCAN+rVV10, and the energies count from that lower one.", "The energies here count from a higher, metastable form."], "adsorption_energy_eV": {"r²SCAN+rVV10": -4.04, "rev-vdW-DF2": -3.92, "vdW-DF2": null, "RPBE": -3.27}, "why_null": {"vdW-DF2": "It didn't keep this form in that functional. It is split into 2 × O (bonded to the surface's Ta). Within the adsorbate 1 O–O bond opened. Within the slab 2 Ta–N bonds opened."}, "agreement": "The 3 functionals agree on the sign. They span 0.77 eV, or 19% of r²SCAN+rVV10's value.", "lower_product_from_another_start": {"about": "So in r²SCAN+rVV10 the whole adsorbate is at best metastable. The barrier to this wasn't calculated and may be high, and other products may lie lower.", "binding": "It is split into 2 × O (bonded to the surface's Ta). Within the adsorbate 1 O–O bond opened. Within the slab 1 Ta–N bond opened.", "energy_from_the_same_zero_eV": {"r²SCAN+rVV10": -8.73, "rev-vdW-DF2": -8.18, "vdW-DF2": -8.85, "RPBE": -7.82}}, "log10_of_the_desorption_rate_per_s": {"about": "Only an estimate, which takes the binding energy for the barrier. Its prefactor of 1e15 per second is assumed, and could be off by two or three powers of ten. Each 0.1 eV of error in the energy is about another, and r²SCAN+rVV10 mostly binds too strongly, so the true rate is probably higher, and may lie outside the range. A reaction may come first.", "150 °C": {"r²SCAN+rVV10": -33, "range_over_the_functionals": [-33, -24]}, "300 °C": {"r²SCAN+rVV10": -21, "range_over_the_functionals": [-21, -14]}}, "in_r²SCAN+rVV10": {"geometry": {"about": "A bond here is a distance within 0.4 Å of the sum of two covalent radii, or 0.3 Å with H.", "binding": "2 of its O are each bonded to 1 Ta of the surface.", "bonds_to_the_surface": {"adsorbate O to surface Ta (which had 5 N among its neighbours)": {"ang": [1.98, 1.98], "bond_index_ICOBI": [0.84, 0.84]}}, "height_of_its_lowest_O_over_the_outermost_N_ang": 1.94, "its_most_changed_bonds_free_and_adsorbed_ang": {"O–O": [[1.205, 1.46]]}, "largest_move_in_the_slab_but_for_H_ang": {"N": 0.7}, "shortest_distance_to_its_periodic_images_ang": 10.95}, "parts_of_the_energy_eV": {"straining_the_slab": 0.84, "straining_the_adsorbate": 1.47, "joining_the_two_in_those_shapes": -6.35}, "rVV10's_term_within_the_whole_eV": -0.15, "bader_charges_e": {"net_on_the_adsorbate's_atoms": -1.18, "at_its_closest_bonds_before_and_after": {"adsorbate O": [0.0, -0.59], "surface Ta (which had 5 N among its neighbours)": [1.82, 2.1]}}, "dipole_of_the_free_adsorbate_debye": 0.0, "work_function_clean_and_covered_eV": [3.34, 3.81], "d_band_centre_of_the_clean_site_from_the_fermi_level_eV": {"Ta": 0.56}, "moments_muB": {"free_adsorbate": 2.0, "clean_slab": 0.01, "slab_with_the_adsorbate": 0.82, "of_which_on_the_adsorbate_by_hirshfeld": 0.0, "largest_on_an_atom_of_the_slab": {"Ta": 0.34}}, "vibrations": {"about": "Harmonic and unscaled. The slab is fixed. Modes against the surface are rough, and those under 100 cm⁻¹ aren't listed.", "free_per_cm": [1627], "adsorbed_per_cm": [700, 524, 519, 335, 264, 197], "change_of_zero_point_energy_on_adsorption_eV": 0.06}, "structure": {"about": "In Å, from the slab's nearest atom, with z along the outward normal.", "cell_ang": [[12.409, 0.0, 0.0], [0.0, 12.409, 0.0], [0.0, 0.0, 22.0]], "adsorbate": ["O -0.16 -0.67 1.86", "O -0.16 -2.13 1.86"], "nearest_atoms_of_the_slab": ["Ta 0.00 0.00 0.00", "Ta 0.00 -2.80 -0.01", "N 1.68 -1.40 0.05", "N -1.72 -1.40 -0.23", "N 1.44 1.69 0.14", "N 1.44 -4.49 0.13", "N -1.64 -4.50 -0.07", "N -1.64 1.70 -0.07", "Ta -3.29 0.26 -0.23", "Ta -3.29 -3.06 -0.23"]}}, "as_the_other_functionals_relaxed_it": {"rev-vdW-DF2": {"lattice_longer_by_percent": 0.4, "bond_from_its_O_to_Ta_ang": 1.99}, "RPBE": {"lattice_longer_by_percent": 1.2, "bond_from_its_O_to_Ta_ang": 2.0}}, "orbital_levels_from_the_vacuum_eV": {"about": "An empty level within 1.2 eV of the vacuum is left out.", "r²SCAN+rVV10": {"free_adsorbate": {"highest_filled": -7.38, "lowest_empty": -3.94}}}, "runs_below": "They are those on the slab with its adsorbate, and any that ran out of memory. The references' had like inputs, and are left out with their warnings. The first steps were stopped after six on purpose, which the DFT code can call a failure.", "run_times": ["run in the DFT code that needed more memory: 147 s on 8 vCPUs (AMD EPYC).", "relaxations with a learned potential, and not DFT (98 atoms): 32 s on one shared H100.", "search for poses with the learned potential PET-MAD-S 1.6.0 and D3 (98 atoms): 919 s on 16 vCPUs (AMD EPYC).", "run in the DFT code that needed more memory, 14 runs: 179 to 4,571 s each on 16 vCPUs (AMD EPYC, Intel Xeon).", "r²SCAN+rVV10 first steps from several poses in the DFT code, 3 runs (98 atoms): 2,076 to 3,069 s each on 32 vCPUs (AMD EPYC).", "r²SCAN+rVV10 relaxation, 2 runs (98 atoms): 2,413 to 4,016 s each on 32 vCPUs (AMD EPYC, Intel Xeon).", "run in the DFT code that needed more memory: 1,112 s on 32 vCPUs (AMD EPYC).", "r²SCAN+rVV10 forces at displaced structures, for vibrations, in the DFT code (98 atoms): 3,215 s on 60 vCPUs (Intel Xeon).", "r²SCAN+rVV10 single point (98 atoms): 3,112 s on 32 vCPUs (Intel Xeon).", "r²SCAN+rVV10 single point (98 atoms): 3,581 s on 16 vCPUs (AMD EPYC).", "rev-vdW-DF2 relaxation, 2 runs (98 atoms): 552 to 933 s each on 16 vCPUs (AMD EPYC).", "rev-vdW-DF2 single point, 2 runs (98 atoms): 104 to 123 s each on 16 vCPUs (AMD EPYC).", "vdW-DF2 relaxation, 2 runs (98 atoms): 617 to 680 s each on 32 vCPUs (AMD EPYC, Intel Xeon).", "vdW-DF2 single point, 2 runs (98 atoms): 110 to 166 s each on 16 vCPUs (AMD EPYC).", "RPBE relaxation, 2 runs (98 atoms): 1,051 to 1,411 s each on 16 vCPUs (AMD EPYC).", "RPBE single point, 2 runs (98 atoms): 1,092 to 1,434 s each on 16 vCPUs (AMD EPYC)."]}